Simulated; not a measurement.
{"formula": "MgZrRuSn", "space_group": "F-43m", "property": "effective masses", "method": {"name": "r²SCAN without spin–orbit coupling or phonons, as the bare bands' conductivity masses, averaged over each edge's carriers at 300 K", "program": "The DFT code and BoltzTraP2 26.3.1", "known_error": "We have no test on the edges of a gap that may lie between d levels, whose masses depend strongly on the functional."}, "notes": ["The distance to the next band is the least at one k-point, among the states within 0.1 eV of the edge.", "Spin–orbit coupling splits a degenerate valence top, and in our tests on nine cubic crystals made the holes' density-of-states mass 1.8 times lighter.", "The remaining notes are on the crystal's structure and ground state.", "In an intermetallic compound, boride, carbide or silicide of a transition metal, the gap in r²SCAN can be too wide as well as too narrow."], "structure": {"cell": {"a": 6.58}, "sites": [["Mg", "4a", 0, 0, 0], ["Zr", "4c", 0.25, 0.25, 0.25], ["Ru", "4b", 0.5, 0.5, 0.5], ["Sn", "4d", 0.75, 0.75, 0.75]], "relaxed_in": "r²SCAN", "starting_structure": "a calculated one from the Open Quantum Materials Database"}, "values": {"electron_mass_mₑ": 0.74, "electron_density_of_states_mass_mₑ": 1.7, "effective_density_of_conduction_states_at_300_K_per_cm3": 5.8e+19, "conduction_bottom_at": "L", "distance_to_the_next_conduction_band_eV": 0.36, "hole_mass_mₑ": 0.67, "hole_density_of_states_mass_mₑ": 2.6, "effective_density_of_valence_states_at_300_K_per_cm3": 1.1e+20, "valence_top_at": "L", "distance_to_the_next_valence_band_eV": 0.0}, "ground_state": {"method": "r²SCAN", "program": "dft", "energy_above_hull_meV_per_atom": 111, "magnetic_order": "none"}, "notes_on_the_results": {"notes": ["Two bands meet at the valence top, to within 5 meV."]}, "run_times": {"this_property": ["r²SCAN single point with band energies, 6 runs (4 atoms, 5×5×5 k-mesh): from 5 s (bands at 55 k-points) to 12 s (bands at 320 k-points) on 4 vCPUs (AMD EPYC), summing to 52 s.", "BoltzTraP2, band interpolation and Boltzmann transport (4 atoms, 4 bands, 380 irreducible k-points): 24 s on 4 vCPUs (AMD EPYC).", "Together these used 5.1 vCPU-minutes."]}}